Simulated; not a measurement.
{"property": "migration barrier, by several methods", "host": "Y2O3", "host_structure": "bixbyite", "defect": "interstitial Al", "charge": 1, "unpaired_electrons": 0, "definition": "The highest point of the lowest path that was found on which the guest can travel without end in at least one direction, counted from the defect's lowest form (a form is a relaxed local minimum), at a fixed charge and spin. As for diffusion in equilibrium, the path needn't pass through that form, though a guest that starts there has to get out of it first. The guest may take a host atom's site while that atom stays beside it (within 3.3 Å for the lowest form, unless the path has a lower one, and about 4.7 Å on the way, or 0.3 Å more in the larger cell). It leaves out the energy to form the defect, and any trapping at others. That path is r²SCAN's, for travel in all three dimensions. A rough first look in r²SCAN tried the charges +3 and +1. This one was taken as the lowest of those over part of the gap. It needn't be the stable one at a given Fermi level.", "in_every_method": "The structures are r²SCAN's, in fixed supercells on the host's r²SCAN lattice, and the other methods' values are at those. A method shares the doubts of those that it builds on. There is no zero-point, thermal or spin–orbit term, and the two functionals have no added dispersion term. The values are for supercells with no spin polarisation, and a state with opposite moments on two parts of the defect can be lower. A charged cell has a uniform background, and no correction, which would nearly cancel in a barrier.", "check_against_measurements": "The only measured barriers of interstitials in oxides were of H, Li and He in TiO₂, SnO₂ and In₂O₃. The methods agreed far better with each other than with those. The search can miss a lower form or path, which no later method would mend, and a measured barrier can include trapping or be along a harder direction.", "methods": [{"method": "r²SCAN", "program": "dft", "how": "Plane-wave PAW DFT, on the host's r²SCAN lattice, with the supercell fixed and all atoms free. Forms were relaxed from many starts and joined by climbing-image elastic bands, in r²SCAN at 420 eV, in 80 sites with one mean-value k-point. The search then went on from its low forms and hops in 320 sites with the Γ point. In all it took 136 relaxations and 72 bands in r²SCAN. r²SCAN's barrier is from single points on the deciding structures, at 520 eV with one mean-value k-point. Those runs were made earlier, and aren't among the times below.", "known_error": "It missed 5 measured barriers in oxides by 0.42 eV on average (at worst 1.16 too low).", "barrier_eV": 0.91}, {"method": "HSE06", "program": "dft", "how": "r²SCAN's value, plus the change from r²SCAN to HSE06 in self-consistent single points, in 80 sites at 520 eV with one mean-value k-point.", "known_error": "It missed 5 measured barriers in oxides by 0.44 eV on average (at worst 1.17 too low).", "barrier_eV": 0.81}, {"method": "RPA+ on r²SCAN's orbitals", "program": "dft", "how": "r²SCAN's value, plus the change from r²SCAN to exact exchange with random-phase correlation and a local short-range correction, evaluated once on r²SCAN's orbitals. That is for the whole cell of 80 sites at 500 eV, without the cores' correlation, at the one k-point (½, ½, 0).", "known_error": "It missed 5 measured barriers in oxides by 0.47 eV on average (at worst 1.16 too low). Another k-point moved its change by up to 0.24 eV in a test with a small gap, and by 0.03 or less in four others.", "barrier_eV": 0.83, "each_run_with_its_scf": ["14.9 minutes on 32 vCPUs, with 19 GiB", "14.8 minutes on 32 vCPUs, with 19 GiB"]}, {"method": "RPA+ on HSE06's orbitals", "program": "dft", "how": "HSE06's value, plus the change from HSE06 to exact exchange with random-phase correlation and a local short-range correction, evaluated once on HSE06's orbitals. That is for the whole cell of 80 sites at 500 eV, without the cores' correlation, at the one k-point (½, ½, 0).", "known_error": "It missed 5 measured barriers in oxides by 0.47 eV on average (at worst 1.16 too low). Other k-points moved its change by up to 0.05 eV in five hops in Si and Ge.", "barrier_eV": 0.83, "each_run_with_its_scf": ["19.8 minutes on 32 vCPUs, with 22 GiB", "21.4 minutes on 32 vCPUs, with 22 GiB"]}, {"method": "CCSD(T) embedded in RPA+", "program": "dft", "how": "The value in RPA+ on HSE06's orbitals, plus the change when coupled cluster with singles, doubles and perturbative triples replaces it for 66 electrons on and around 1 Al, 1 Y and 7 O, in the same cell and at the same k-point. It keeps about 8 to 11 virtual natural orbitals for each occupied one, with an MP2 correction for more. The rest of the crystal stays in RPA+.", "known_error": "It missed 5 measured barriers in oxides by 0.46 eV on average (at worst 1.13 too low). A larger region or more virtual orbitals moved it by up to 0.03 eV in five simple closed-shell hops.", "barrier_eV": 0.9, "each_run_with_its_scf_and_rpa": ["62.7 minutes on 32 vCPUs, with 42 GiB", "60.0 minutes on 32 vCPUs, with 41 GiB"]}], "warnings_in_those_runs": {"correlation_precision": "With these settings, the correlated method runs partly below double precision."}, "structures": {"about": "r²SCAN's places in the smaller cell, in Å, of the atoms near the change, at the minimum and then at the saddle, where like atoms are paired by nearness. The saddle needn't lie beside the minimum, so the arrows needn't show a single hop, and an atom's periodic image may be nearer to the guest than the place that is shown. A star marks CCSD(T)'s region.", "unit_cell_ang": [[10.609, 0.0, 0.0], [0.0, 10.609, 0.0], [0.0, 0.0, 10.609]], "supercell_ang": [[0.0, 10.609, 0.0], [10.609, 0.0, 0.0], [0.0, 0.0, -10.609]], "atoms": ["Al* 0.00 0.00 0.00 → 1.31 -0.26 -0.03", "Y* -1.52 -1.52 1.52 → -1.19 -1.00 1.08", "O* 3.05 0.01 -0.45 → 2.97 -0.43 -0.61", "O* 0.27 -1.81 -0.19 → 0.62 -1.86 -0.39", "O* 0.18 0.27 1.81 → 0.37 0.52 2.05", "O* -1.81 0.19 -0.27 → -2.08 0.39 -0.49", "O* -2.47 -2.61 -0.10 → -2.33 -2.48 -0.09", "O* -2.61 0.10 2.47 → -2.53 0.13 2.37", "O* 0.10 -2.47 2.61 → 0.07 -2.34 2.45", "Y 1.69 -0.82 -2.08 → 1.72 -1.03 -2.48", "Y 2.07 1.69 0.82 → 1.86 2.08 1.21", "Y -0.82 2.08 -1.69 → -0.84 1.93 -1.58", "O 0.01 0.45 -3.05 → 0.03 0.39 -3.00", "O 0.45 3.05 -0.01 → 0.37 3.07 0.01", "O 3.23 0.43 2.42 → 3.22 0.51 2.36"]}, "run_times": ["r²SCAN single point, in the DFT code, 2 runs (81 atoms): 10 s each on 16 vCPUs (AMD EPYC).", "HSE06 single point, in the DFT code, 2 runs (81 atoms): 48 to 61 s each on 16 vCPUs (AMD EPYC).", "RPA+ single point on r²SCAN's orbitals, in the DFT code, 2 runs (81 atoms): 892 to 896 s each on 32 vCPUs (AMD EPYC).", "RPA+ single point on HSE06's orbitals, in the DFT code, 2 runs (81 atoms): 1,192 to 1,283 s each on 32 vCPUs (AMD EPYC).", "CCSD(T) within RPA+ single point on HSE06's orbitals, in the DFT code, 2 runs (81 atoms): 3,600 to 3,765 s each on 32 vCPUs (AMD EPYC)."]}